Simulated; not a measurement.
{"formula": "V3FeAs4", "space_group": "Pm", "property": "band gap", "method": {"name": "HSE06, without phonons or spin–orbit coupling", "program": "dft", "known_error": "In our tests HSE06 closed several narrow gaps, of up to 0.3 eV, and an optical one of 0.75 eV. A zero can also be false where the real crystal has a lower symmetry."}, "notes": ["The run keeps the crystal's symmetry, so it could miss a gap that needs orbitals or charges to order.", "The remaining notes are on the crystal's structure and ground state.", "r²SCAN puts the magnetic metals Cr, Fe and Co too low in energy beside many of their compounds, so one that has been made can seem unstable, most of all where that element is among its competing phases.", "r²SCAN can give a metal moments that are too large, or that the real one lacks, and can choose the wrong order.", "r²SCAN's large moments on V made several metals' volumes over 5% too large in our tests."], "caution": "The crystal's structure or ground state is in some doubt; see the notes after the results.", "structure": {"cell": {"a": 5.72, "b": 3.493, "c": 6.386, "beta": 90.27}, "sites": [["V", "1a", 0, 0, 0], ["V", "1a", 0.5021, 0, 0.0697], ["V", "1b", 0.5083, 0.5, 0.4928], ["Fe", "1b", 0.0098, 0.5, 0.5744], ["As", "1a", 0.2814, 0, 0.7002], ["As", "1a", 0.8, 0, 0.3624], ["As", "1b", 0.2152, 0.5, 0.2107], ["As", "1b", 0.7175, 0.5, 0.8531]], "relaxed_in": "r²SCAN", "starting_structure": "a calculated one from the Open Quantum Materials Database"}, "values": {"band_gap_eV": 0.0}, "ground_state": {"method": "r²SCAN", "program": "dft", "energy_above_hull_meV_per_atom": 38, "band_gap_eV": 0.0, "magnetic_order": "antiferromagnetic"}, "notes_on_the_results": {"notes": ["The remaining notes are on the crystal's structure and ground state.", "In its magnetic order, a distortion strains the crystal by up to 0.3% and shifts atoms by up to 0.03 Å, which is averaged out in the structure that is given."]}, "run_times": {"this_property": ["HSE06 single point with band energies (16 atoms, 60 k-points, bands at 12 k-points, spin-polarised): 3.9 min on 16 vCPUs (AMD EPYC).", "HSE06 single point (16 atoms, 60 k-points, spin-polarised): 96 s on 16 vCPUs (AMD EPYC).", "Together these used 87 vCPU-minutes."]}}